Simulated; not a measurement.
{"formula": "Ca3Ti8S16", "space_group": "C2/m", "property": "magnetic ground state among collinear orders", "method": {"name": "r²SCAN", "program": "dft", "known_error": "On metals with no moment on V to Ni or in an f shell in our tests, it told rightly whether a magnet has a net moment or is an antiferromagnet in 4 of 7, gave moments to 7 of 18 that have no magnetic order, and made weak magnets' moments several times too large. Its competing phases and elements may have used any of our builds. Put on one zero, their energies agreed within 0.13 meV per atom in nine of ten, but about one magnetic run in fifty ended in another state."}, "notes": ["The moments are spins alone, and a site's is that within a sphere whose radius is about 0.4 of its atom's shortest bond.", "A label such as Ti1 counts that element's sites, in the structure's order.", "The polarisation is averaged over about 0.1 eV.", "Without a U, r²SCAN can turn an insulating sulfide or selenide with moments into a metal, as r²SCAN did GaV₄S₈ in our tests, though most such metals had no gap in HSE06 either.", "r²SCAN can give a metal moments that are too large, or that the real one lacks, and can choose the wrong order."], "caution": "Some of these results are doubtful; see the notes after them.", "values": {"magnetic_order": "ferromagnetic", "kind_of_order_is_decided_in_this_method": false, "net_moment_μB_per_formula_unit": 5.99, "magnetisation_T": 0.12, "site_moments_μB": {"Ti1": 0.57, "Ti2": 0.56, "Ti3": 0.57}, "spin_polarisation_at_fermi_level_percent": 95, "list_of_orders": [{"order": "parallel spins", "energy_meV_per_magnetic_atom": 0}, {"order": "spins opposed in none of the Ti1–Ti3 pairs at 3.61 Å, none of the Ti1–Ti1 pairs at 6.54 Å and all of the Ti3–Ti3 pairs at 6.55 Å", "energy_meV_per_magnetic_atom": 0.3}, {"order": "spins opposed in none of the Ti1–Ti3 pairs at 3.61 Å, all of the Ti1–Ti1 pairs at 6.54 Å and none of the Ti3–Ti3 pairs at 6.55 Å", "energy_meV_per_magnetic_atom": 0.5}]}, "structure": {"cell": {"a": 12.051, "b": 7.063, "c": 13.411, "beta": 91.61}, "sites": [["Ca", "2a", 0, 0, 0], ["Ca", "4f", 0.25, 0.25, 0.5], ["Ti", "4i", 0.0054, 0, 0.7439], ["Ti", "4i", 0.492, 0, 0.2497], ["Ti", "8j", 0.2434, 0.2536, 0.7557], ["S", "4i", 0.1714, 0, 0.356], ["S", "4i", 0.1697, 0, 0.8578], ["S", "4i", 0.3296, 0, 0.6468], ["S", "4i", 0.3287, 0, 0.1416], ["S", "8j", 0.0813, 0.2516, 0.6406], ["S", "8j", 0.0778, 0.2494, 0.1503]], "relaxed_in": "r²SCAN", "starting_structure": "a calculated one from the Materials Project"}, "ground_state": {"method": "r²SCAN", "program": "dft", "energy_above_hull_meV_per_atom": 40}, "notes_on_the_results": {"notes": ["By their coarse meshes of k-points, the list's energies can be several meV off.", "The magnetic order is undecided, since the lowest states are too close to rank with confidence. One of them has opposed spins and no net moment, and the values are for another.", "This is the lowest state found from 54 collinear starts. The list's distances and energies, per Ti, are from rougher runs with fewer k-points, on the structure relaxed from parallel spins. With the full k-points, and relaxed only where that promised a gain, the best other state of short period (spins opposed in none of the Ti1–Ti3 pairs at 3.61 Å, all of Ti1–Ti1 at 6.54 Å and all of Ti3–Ti3 at 6.55 Å) lies 0.9 meV per Ti higher. An order that turns over less often, as with two layers up and two down, or unevenly, as with one spin in four, lies closer to parallel spins, at +0.4 meV per Ti with the full k-points, but isn't counted as the best other state. At least one more order whose period is longer than the shortest in its direction lies closer too, and isn't counted either. The list leaves out further states, from +0.6 up.", "The minority spin has a gap of 1.18 eV, with the Fermi level within 0.05 eV of its upper edge."]}}